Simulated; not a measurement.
{"formula": "FeCuZn", "space_group": "I4mm", "property": "plasma frequency and Fermi velocity", "method": {"name": "r²SCAN", "program": "The DFT code and BoltzTraP2 26.3.1", "known_error": "In our tests on 28 metals, its plasma frequencies missed the measured ones by 13% in the median and were mostly too high, most of all in the magnets Fe and FeSn, at 1.7 and 2.6 times the measured."}, "notes": ["BoltzTraP2 interpolated the bands from 456 irreducible k-points. The sums over the Fermi surface are at 300 K, without spin–orbit coupling. The plasma frequency is Drude's, unscreened. All electrons are taken to have one mean free path λ, which isn't calculated. Correlations that make electrons heavier are left out.", "These are the figures of the magnetic order that is given, and can change much with that order.", "The remaining notes are on the crystal's structure and ground state.", "r²SCAN puts the magnetic metals Cr, Fe and Co too low in energy beside many of their compounds, so one that has been made can seem unstable, most of all where that element is among its competing phases.", "r²SCAN can give a metal moments that are too large, or that the real one lacks, and can choose the wrong order."], "values": {"plasma_frequency_eV": 7.0, "rms_fermi_velocity_1e5_m_per_s": 7.23, "resistivity_times_mean_free_path_1e-16_ohm_m2": 8.65, "lowest_plasma_frequency_eV": 6.92, "highest_plasma_frequency_eV": 7.14, "resistivity_times_mean_free_path_along_best_axis_1e-16_ohm_m2": 8.22, "resistivity_times_mean_free_path_along_worst_axis_1e-16_ohm_m2": 9.66, "spin_polarisation_of_current_percent": 57}, "structure": {"cell": {"a": 2.589, "c": 11.003}, "sites": [["Fe", "2a", 0, 0, 0], ["Cu", "2a", 0, 0, 0.3363], ["Zn", "2a", 0, 0, 0.6709]], "relaxed_in": "r²SCAN", "starting_structure": "a calculated one from the Alexandria database"}, "ground_state": {"method": "r²SCAN", "program": "dft", "energy_above_hull_meV_per_atom": 91, "magnetic_order": "ferromagnetic"}, "notes_on_the_results": {"notes": ["The plasma frequency is 6.92 eV in the ab plane and 7.14 along c, with a root mean square of 7.00.", "The resistivity times λ is 8.22 × 10⁻¹⁶ Ω m² in the ab plane and 9.66 along c, with a harmonic mean of 8.65.", "The mean plasma frequency is 6.19 eV for the majority spin and 3.25 eV for the minority spin, which add in squares. In these sums the two spins have 0.15 and 0.30 states per eV and atom, with root-mean-square velocities of 11.1 and 4.10 × 10⁵ m/s. With one relaxation time, the current's spin polarisation is 57%, in favour of the majority spin."]}, "run_times": {"this_property": ["r²SCAN single point with band energies, 2 runs (3 atoms, 6,400 k-points, spin-polarised): 60 s (bands at 180 k-points) and 80 s (bands at 320 k-points) on 4 vCPUs (Intel Xeon).", "r²SCAN single point with band energies (3 atoms, 6,400 k-points, bands at 456 k-points, spin-polarised): 17 s on 16 vCPUs (Intel Xeon).", "BoltzTraP2, band interpolation and Boltzmann transport, 2 runs (3 atoms): 13 s (6 bands, 180 irreducible k-points) and 16 s (7 bands, 456 irreducible k-points) on 4 vCPUs (Intel Xeon).", "Together these used 16 vCPU-minutes."]}}